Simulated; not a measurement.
{"stack": "SiO₂ on the polar faces of 4H-SiC", "model": "The clean cell has 282 atoms and is 11.1 × 11.1 Å in the plane. It repeats 15 Å of 4H-SiC and 11 Å of amorphous SiO₂, with no vacuum. In the plane the 4H-SiC has r²SCAN's lattice constant (a = 3.078 Å). The film is one small, fully bonded network of about 2.2 g/cm³, which stands in for the glass. Interface 1 has 11 Si–O bonds to the film, with one C adatom on three Si. Interface 2 has eight C–Si and three C–O bonds to the film. The cell is one of 48 networks that were annealed by switching bonds under a model of springs, with eight H atoms on chosen sorts of site. The learned potential PET-MAD relaxed the lowest, and r²SCAN chose among eight for a low energy, a clean gap, a small field in the channel and a usual density. The cell was aged until 47 anneals and pushes with PET-MAD proposed nothing that r²SCAN put 0.01 eV lower. r²SCAN then relaxed its atoms and its period. A real interface has many local structures, and this is only one.", "method": "Plane-wave PAW DFT, with waves that fade out about a cutoff of 510 eV and end at 561, the one k-point (¼, ¼, ¼) and 0.01 eV of Gaussian smearing. The meta-GGA r²SCAN and the screened hybrid HSE06 each relaxed all the atoms, at a fixed lattice. A layer's band edges are calculated apart, in the same functional on a k-mesh, and lined up by the potential at its inner atoms. They are the bulk material's, and lack a thin layer's confinement, though a monolayer's are those of the lone sheet. A crystal's have r²SCAN's shift from spin–orbit coupling, which nothing else has, and a glass's lie in the tails of its bands. The edges of 4H-SiC are its own crystal's, unstrained, over the whole zone and with r²SCAN's shift from spin–orbit coupling. The edges of amorphous SiO₂ are the mean highest filled and lowest empty levels of 6 bulk cells of about 110 atoms, less any on an atom that lacks a bond. They lie in its bands' tails, lack spin–orbit coupling, and in HSE06 scatter by 0.03 and 0.02 eV. Learned potentials quenched those cells, which were picked from more for a low energy and a wide gap, and DFT relaxed them.", "known_errors": "Against 36 measured valence offsets at insulators, HSE06 was 0.73 eV off on average (36% of their size), mostly too low. That missed our marks, but beat predicting no change between like cases. Against 21 measured barriers for electrons, counted from either edge of the channel, HSE06 was 0.62 eV off on average (19% of their size). That missed our marks, but beat predicting no change between like cases. Laboratories differ by over 1 eV on several of these pairs, and many samples have an interlayer that these stacks lack. This stack's HSE06 barrier for holes from 4H-SiC into amorphous SiO₂, at its (0001) face, is 0.64 eV (23%) under the median of 4 laboratories' measurements, which span 1.1 eV. This stack's HSE06 barrier for electrons from the valence edge of 4H-SiC into amorphous SiO₂, at its (0001) face, is 0.72 eV (12%) under one laboratory's measurement. So small an interface with a glass has a dipole of its own: over the unstrained models of SiO₂ on Si(001), HSE06's barrier for holes runs from 3.4 to 4.1 eV, a range of 18%. G₀W₀'s edges aren't shown to be better than the hybrids'. It has no vertex terms or vibrations, its gap of Si is 1.41 eV, or 26% over the 1.12 measured at room temperature, and a start from r²SCAN made seven crystals' gaps 6 to 15% narrower.", "band_offsets": [{"at": "interface 1, the Si face, (0001), of 4H-SiC under SiO₂", "from": "4H-SiC", "into": "amorphous SiO₂", "barrier for holes, eV": {"HSE06": 2.19, "HISS": 2.56, "TASK": 2.03, "r²SCAN": 1.77}, "barrier for electrons, eV": {"HSE06": 2.15, "HISS": 2.3, "TASK": 3.51, "r²SCAN": 1.99}}, {"at": "interface 2, the C face, (000-1), of 4H-SiC under SiO₂", "from": "4H-SiC", "into": "amorphous SiO₂", "barrier for holes, eV": {"HSE06": 2.34, "HISS": 2.66, "TASK": 2.1, "r²SCAN": 1.91}, "barrier for electrons, eV": {"HSE06": 1.99, "HISS": 2.21, "TASK": 3.44, "r²SCAN": 1.85}}], "layers": [{"material": "4H-SiC", "heights_angstrom": [0.0, 14.7], "bulk_gap_eV": {"HSE06": 3.13, "HISS": 3.67, "TASK": 2.96, "r²SCAN": 2.6}, "the edges' shifts by G₀W₀ from HSE06, in the bulk crystal, eV": {"valence": -0.68, "conduction": -0.13}, "HSE06's slope of an electron's energy along z, eV/nm, by a fit that is drawn towards zero where the sites scatter": 0.17}, {"material": "amorphous SiO₂", "heights_angstrom": [14.7, 26.0], "bulk_gap_eV": {"HSE06": 7.47, "HISS": 8.54, "TASK": 8.5, "r²SCAN": 6.36}, "HSE06's slope of an electron's energy along z, eV/nm, by a fit that is drawn towards zero where the sites scatter": -0.36}], "this_cell's_own_gap_at_its_k_point_eV": {"HSE06": 3.87, "HISS": 4.42, "TASK": 3.68, "r²SCAN": 3.28}, "structure_in_HSE06": {"lattice_angstrom": [[11.097, 0.0, 0.0], [-0.427, 11.089, 0.0], [-0.81, 0.621, 25.99]], "symbols": ["C", "C", "C", "C", "C", "C", "C", "C", "C", "C", "C", "C", "C", "C", "C", "Si", "Si", "Si", "Si", "Si", "Si", "Si", "Si", "Si", "Si", "Si", "Si", "Si", "Si", "Si", "C", "C", "C", "C", "C", "C", "C", "C", "C", "C", "C", "C", "C", "C", "C", "Si", "Si", "Si", "Si", "Si", "Si", "Si", "Si", "Si", "Si", "Si", "Si", "Si", "Si", "Si", "C", "C", "C", "C", "C", "C", "C", "C", "C", "C", "C", "C", "C", "C", "C", "Si", "Si", "Si", "Si", "Si", "Si", "Si", "Si", "Si", "Si", "Si", "Si", "Si", "Si", "Si", "C", "C", "C", "C", "C", "C", "C", "C", "C", "C", "C", "C", "C", "C", "C", "Si", "Si", "Si", "Si", "Si", "Si", "Si", "Si", "Si", "Si", "Si", "Si", "Si", "Si", "Si", "C", "C", "C", "C", "C", "C", "C", "C", "C", "C", "C", "C", "C", "C", "C", "Si", "Si", "Si", "Si", "Si", "Si", "Si", "Si", "Si", "Si", "Si", "Si", "Si", "Si", "Si", "C", "C", "C", "C", "C", "C", "C", "C", "C", "C", "C", "C", "C", "C", "C", "Si", "Si", "Si", "Si", "Si", "Si", "Si", "Si", "Si", "Si", "Si", "Si", "Si", "Si", "Si", "C", "H", "H", "H", "H", "H", "H", "Si", "H", "O", "H", "Si", "Si", "Si", "Si", "Si", "Si", "Si", "Si", "Si", "Si", "Si", "Si", "Si", "Si", "Si", "Si", "Si", "Si", "Si", "Si", "Si", "Si", "Si", "Si", "Si", "Si", "Si", "Si", "Si", "O", "O", "O", "O", "O", "O", "O", "O", "O", "O", "O", "O", "O", "O", "O", "O", "O", "O", "O", "O", "O", "O", "O", "O", "O", "O", "O", "O", "O", "O", "O", "O", "O", "O", "O", "O", "O", "O", "O", "O", "O", "O", "O", "O", "O", "O", "O", "O", "O", "O", "O", "O", "O", "O", "O", "O", "O", "O", "O", "O", "O", "O"], "positions_angstrom": [[10.85, 0.11, 0.78], [1.89, 2.38, 0.77], [0.97, 5.3, 0.73], [0.18, 8.29, 0.82], [4.93, 1.63, 0.66], [7.96, 1.05, 0.74], [4.06, 4.63, 0.51], [3.17, 7.62, 0.64], [7.03, 3.89, 0.79], [6.15, 6.86, 0.71], [2.32, 10.56, 0.77], [5.3, 9.82, 0.79], [10.01, 3.05, 0.8], [9.18, 6.07, 0.81], [8.27, 9.03, 0.71], [1.46, 0.66, 1.39], [0.61, 3.58, 1.4], [-0.23, 6.58, 1.45], [3.63, 2.9, 1.24], [2.75, 5.85, 1.18], [1.89, 8.82, 1.35], [6.6, 2.18, 1.36], [5.73, 5.13, 1.3], [9.63, 1.37, 1.51], [8.74, 4.32, 1.4], [4.87, 8.09, 1.34], [4.03, 11.04, 1.37], [7.85, 7.32, 1.36], [7.03, 10.33, 1.28], [9.98, 9.5, 1.39], [1.47, 0.67, 3.27], [0.62, 3.61, 3.27], [-0.22, 6.57, 3.3], [3.62, 2.9, 3.17], [2.75, 5.84, 3.13], [1.9, 8.81, 3.24], [6.59, 2.15, 3.25], [5.73, 5.11, 3.2], [9.6, 1.39, 3.34], [8.73, 4.36, 3.27], [4.88, 8.07, 3.22], [4.03, 11.04, 3.25], [7.87, 7.32, 3.24], [7.03, 10.31, 3.2], [10.0, 9.52, 3.27], [0.21, 1.9, 3.93], [3.18, 1.18, 3.86], [2.34, 4.13, 3.83], [6.17, 0.43, 3.87], [5.31, 3.39, 3.85], [1.5, 7.07, 3.86], [0.62, 10.03, 3.89], [4.45, 6.34, 3.83], [3.61, 9.31, 3.87], [8.3, 2.63, 3.9], [7.44, 5.59, 3.86], [6.59, 8.57, 3.84], [10.44, 4.84, 3.9], [9.58, 7.8, 3.89], [8.72, 10.75, 3.91], [0.2, 1.9, 5.8], [3.18, 1.17, 5.76], [2.34, 4.13, 5.74], [6.17, 0.42, 5.76], [5.31, 3.38, 5.75], [1.49, 7.07, 5.75], [0.62, 10.03, 5.78], [4.45, 6.34, 5.73], [3.61, 9.3, 5.76], [8.3, 2.63, 5.77], [7.44, 5.6, 5.75], [6.59, 8.57, 5.74], [10.44, 4.85, 5.77], [9.58, 7.81, 5.77], [8.72, 10.75, 5.78], [1.48, 0.67, 6.41], [0.64, 3.63, 6.38], [-0.22, 6.58, 6.37], [3.61, 2.89, 6.39], [2.76, 5.84, 6.38], [1.91, 8.8, 6.39], [6.58, 2.14, 6.38], [5.73, 5.11, 6.36], [9.58, 1.39, 6.39], [8.73, 4.36, 6.37], [4.88, 8.07, 6.37], [4.04, 11.03, 6.39], [7.86, 7.33, 6.36], [7.01, 10.28, 6.4], [10.01, 9.53, 6.4], [1.48, 0.67, 8.29], [0.65, 3.63, 8.26], [-0.21, 6.58, 8.25], [3.61, 2.89, 8.29], [2.76, 5.84, 8.28], [1.91, 8.8, 8.28], [6.58, 2.13, 8.26], [5.73, 5.11, 8.24], [9.58, 1.39, 8.26], [8.73, 4.36, 8.25], [4.89, 8.07, 8.27], [4.03, 11.02, 8.29], [7.86, 7.33, 8.24], [7.01, 10.28, 8.29], [10.01, 9.54, 8.28], [-0.66, 11.27, 8.91], [1.91, 2.4, 8.93], [1.05, 5.35, 8.91], [0.2, 8.3, 8.9], [4.88, 1.65, 8.94], [7.87, 0.92, 8.92], [4.03, 4.61, 8.92], [3.19, 7.57, 8.92], [6.99, 3.86, 8.83], [6.16, 6.83, 8.89], [2.33, 10.52, 8.92], [5.31, 9.78, 8.92], [10.04, 3.11, 8.85], [9.16, 6.12, 8.82], [8.3, 9.05, 8.9], [-0.67, 11.28, 10.8], [1.91, 2.41, 10.83], [1.05, 5.34, 10.82], [0.19, 8.3, 10.79], [4.88, 1.65, 10.87], [7.88, 0.92, 10.82], [4.04, 4.61, 10.82], [3.19, 7.57, 10.82], [6.98, 3.85, 10.68], [6.17, 6.83, 10.78], [2.33, 10.53, 10.8], [5.31, 9.78, 10.82], [10.05, 3.09, 10.71], [9.16, 6.12, 10.67], [8.29, 9.05, 10.8], [1.47, 0.68, 11.41], [0.6, 3.62, 11.46], [-0.26, 6.56, 11.39], [3.6, 2.9, 11.5], [2.76, 5.84, 11.45], [1.9, 8.8, 11.42], [6.61, 2.17, 11.45], [5.77, 5.09, 11.39], [9.59, 1.43, 11.45], [8.73, 4.35, 11.09], [4.9, 8.06, 11.46], [4.02, 11.0, 11.48], [7.88, 7.3, 11.39], [7.02, 10.28, 11.44], [10.01, 9.54, 11.39], [1.48, 0.68, 13.26], [0.56, 3.63, 13.41], [-0.29, 6.53, 13.29], [3.58, 2.92, 13.46], [2.78, 5.86, 13.35], [1.88, 8.8, 13.29], [6.62, 2.18, 13.38], [5.82, 5.08, 13.26], [9.58, 1.45, 13.43], [8.74, 4.34, 12.81], [4.92, 8.05, 13.4], [4.02, 10.98, 13.4], [7.9, 7.27, 13.28], [7.02, 10.28, 13.33], [10.02, 9.56, 13.26], [0.22, 1.87, 13.99], [3.16, 1.15, 13.96], [2.24, 4.2, 14.04], [6.17, 0.43, 13.96], [5.35, 3.42, 13.96], [1.42, 7.07, 13.89], [0.62, 10.05, 13.88], [4.55, 6.3, 13.92], [3.55, 9.21, 14.03], [8.36, 2.88, 13.87], [7.64, 5.44, 13.79], [6.66, 8.53, 13.96], [10.19, 4.79, 13.84], [9.6, 7.81, 13.84], [8.73, 10.77, 13.93], [8.72, 4.41, 15.13], [8.7, 4.45, 16.21], [1.26, 7.14, 15.34], [7.06, 3.88, -0.3], [0.16, 8.24, -0.28], [5.27, 9.83, -0.3], [1.8, 2.39, -0.32], [5.87, 5.04, 19.24], [4.82, 5.94, 19.71], [10.01, 1.55, 17.94], [10.39, 1.77, 17.08], [8.67, 1.16, 21.28], [1.88, 3.71, 19.65], [8.49, 9.0, 16.12], [3.68, 5.17, 24.62], [5.31, 7.52, 24.84], [4.06, 10.77, 20.67], [9.63, 11.63, 24.91], [4.54, 2.22, 19.14], [8.6, 2.16, 18.38], [8.8, 3.12, 25.07], [10.09, 9.69, 20.81], [8.69, 5.07, 19.48], [7.31, 9.68, 24.85], [5.18, 4.91, 16.51], [1.5, 11.33, 24.92], [8.38, 7.99, 18.93], [0.2, 7.63, 22.76], [2.44, 8.56, 24.78], [5.62, 11.53, 23.06], [2.4, 5.14, 17.09], [1.66, 5.24, 22.17], [4.08, 2.2, 24.76], [9.59, 5.88, 24.49], [6.21, 0.75, 17.14], [-0.52, 3.6, 21.29], [1.47, 10.32, 18.93], [5.57, 9.07, 18.64], [1.53, 0.54, 16.21], [3.07, 8.25, 17.11], [0.07, 10.02, 19.66], [6.99, 8.56, 15.59], [9.54, 2.46, 21.74], [6.26, 5.28, 17.65], [0.67, 10.21, 15.52], [1.99, 4.49, 15.65], [8.17, 1.46, 19.78], [3.93, 8.19, 24.29], [8.75, 8.94, 17.69], [5.51, 3.63, 15.59], [1.06, 6.7, 21.76], [4.88, 1.47, 17.74], [6.17, 10.65, 24.29], [8.74, 10.51, 15.56], [4.52, 8.19, 17.8], [2.07, 9.1, 18.06], [2.38, 10.12, 24.35], [2.95, 1.03, 15.59], [2.51, 10.66, 20.15], [7.35, 0.94, 22.21], [3.32, 8.94, 15.65], [8.83, 4.46, 24.13], [-0.24, 9.01, 22.07], [8.71, 3.78, 18.51], [6.77, 8.07, 19.04], [9.76, 2.03, 24.34], [8.94, 6.48, 18.71], [3.87, 4.57, 17.4], [5.07, 6.0, 24.33], [6.06, 10.41, 17.86], [0.0, 11.25, 24.35], [4.52, 10.69, 22.22], [6.06, 0.45, 15.58], [4.86, 9.56, 19.99], [4.12, 3.7, 24.24], [-0.1, 5.67, 25.31], [4.79, 6.16, 15.55], [7.45, 2.15, 25.36], [2.43, 4.66, 20.87], [0.41, 4.22, 22.48], [9.98, 6.79, 23.22], [6.67, 8.25, 24.3], [5.22, 1.57, 23.84], [2.44, 6.75, 17.08], [9.24, 10.97, 21.31], [2.63, 1.58, 24.38], [1.22, 11.49, 17.81], [9.04, 8.6, 20.26], [0.53, 3.01, 20.18], [9.78, 4.85, 20.65], [8.56, 6.76, 25.37], [4.95, 1.17, 20.28], [1.15, 7.92, 24.05], [5.47, 3.49, 19.41], [2.54, 5.49, 23.51], [7.21, 5.23, 20.13], [9.54, 7.94, 15.47], [7.45, 1.78, 17.33], [0.43, 1.66, 15.65], [2.98, 2.61, 19.27], [1.5, 4.59, 18.32], [8.71, 10.38, 24.36]]}, "run_times": ["r²SCAN relaxation (282 atoms): 48 s on 16 vCPUs (AMD EPYC).", "r²SCAN single point with a search for lower states in the DFT code (282 atoms): 100 s on 16 vCPUs (AMD EPYC).", "HSE06 relaxation (282 atoms): 221 s on 16 vCPUs (AMD EPYC).", "HSE06 single point with a search for lower states in the DFT code (282 atoms): 29 s on one H200.", "HISS single point with a search for lower states in the DFT code (282 atoms): 53 s on one H200.", "TASK single point with a search for lower states in the DFT code (282 atoms): 84 s on 16 vCPUs (AMD EPYC)."]}